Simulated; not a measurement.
{"formula": "Mg7Zn2Ga2", "space_group": "C2/m", "property": "Bader charges", "method": {"name": "r²SCAN, with Bader's analysis of the density", "program": "our DFT code", "known_error": "In our tests on over 100 crystals, our DFT code's and VASP's mean charges of an element differed by 0.01 e in the median, and by about 0.3 e at most, in perchlorates, where our DFT code's match a calculation with all the electrons."}, "notes": ["Sites are numbered by element in the order of the structure's list, and are given only where an element's atoms differ by 0.05 e or more.", "A Bader charge is not an oxidation state: in a salt it's usually smaller, and in an alloy it also counts how the atoms share the space.", "Our own script averages the atoms' charges, and gives any maximum of the density on a bond between two like atoms of a non-metal or metalloid to those atoms.", "Electrons between the atoms, as in an electride, count as an atom's unless the density has a maximum there."], "structure": {"cell": {"a": 7.181, "b": 8.421, "c": 7.547, "beta": 109.81}, "sites": [["Mg", "2a", 0, 0, 0], ["Mg", "4i", 0.1684, 0, 0.4337], ["Mg", "8j", 0.208, 0.3131, 0.1752], ["Zn", "4i", 0.3977, 0, 0.2027], ["Ga", "4h", 0, 0.2947, 0.5]], "relaxed_in": "r²SCAN", "starting_structure": "a calculated one from the Alexandria database"}, "values": {"mean_charges_e": {"Mg": 1.29, "Zn": -2.7, "Ga": -1.83}, "charges_of_unlike_sites_e": {"Mg1": 0.88, "Mg2": 1.41, "Mg3": 1.34}, "mean_basin_volumes_Å3": {"Mg": 9.3, "Zn": 40.8, "Ga": 33.9}}, "ground_state": {"method": "r²SCAN", "program": "our DFT code", "energy_above_hull_meV_per_atom": 67, "magnetic_order": "none"}, "run_times": {"this_property": ["Our DFT code, r²SCAN single point with Bader charges (11 atoms, 432 k-points): 12 s on 16 vCPUs (AMD EPYC)."]}}